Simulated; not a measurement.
{"formula": "CrNb3Se6", "space_group": "P6_322", "property": "relaxed structure and formation energy", "method": {"name": "r²SCAN", "program": "dft", "known_error": "On magnetic metals in our tests, it missed measured formation enthalpies by 0.08 eV per atom and volumes by 2% on average. Its competing phases and elements may have used any of our builds. Put on one zero, their energies agreed within 0.13 meV per atom in nine of ten, but about one magnetic run in fifty ended in another state."}, "notes": ["A learned potential took the relaxation's first steps, and DFT finished it. No distortion of lower symmetry was looked for, except any that an order of spins or orbitals brings, so the crystal may be unstable against one.", "The hull is built from a list of measured and predicted phases of these elements, in the same method. Most of those were relaxed by a learned potential and then loosely by DFT, which in a few left the potential's cell as it was.", "In our tests the cohesive energies of 22 transition metals missed by 0.4 eV per atom on average, and a compound carries its elements' errors in proportion.", "The states at the Fermi level are averaged over about 0.1 eV.", "A label such as Nb1 counts that element's sites, in the structure's order.", "The formation energy is relative to antiferromagnetic bcc Cr, bcc Nb and trigonal Se.", "Our list of phases has no other structure of this formula, so none was compared.", "The relaxed crystal is itself among the listed phases, one from the Materials Project.", "Without a U, r²SCAN can turn an insulating sulfide or selenide with moments into a metal, as r²SCAN did GaV₄S₈ in our tests, though most such metals had no gap in HSE06 either.", "r²SCAN can give a metal moments that are too large, or that the real one lacks, and can choose the wrong order."], "values": {"formation_energy_eV_per_atom": -1.023, "energy_above_hull_meV_per_atom": 0, "cohesive_energy_eV_per_atom": 4.82, "band_gap_eV": 0.0, "states_at_fermi_level_per_eV_per_atom": 0.23, "unenhanced_sommerfeld_coefficient_mJ_per_K2_per_mol_of_atoms": 0.53, "density_g_per_cm3": 6.58, "volume_Å3_per_atom": 20.32, "magnetic_order": "ferromagnetic", "kind_of_order_is_decided_in_this_method": true, "net_moment_μB_per_formula_unit": 3.05, "dimensions_of_bonding": 3, "is_polar": false, "nearest_neighbours_Å": {"Cr–Se": 2.55, "Nb–Se": 2.6}, "neighbours": {"Cr": "6 Se at 2.55 Å and 2 Nb at 3.23 Å [CrSe₆ octahedron, angles 87 to 93°]", "Nb1": "6 Se at 2.61 Å and 6 Nb at 3.49 Å [NbSe₆ trigonal prism]", "Nb2": "6 Se (3 at 2.60 and 3 at 2.63 Å), 1 Cr at 3.23 Å and 6 Nb at 3.49 Å [NbSe₆ trigonal prism]", "Se": "1 Cr at 2.55 Å and 3 Nb (1 at 2.60, 1 at 2.61 and 1 at 2.63 Å)"}, "lowest_mixture_of_other_formulas": [{"formula": "Nb5Se8", "space_group": "P6_3/mmc", "share_of_atoms": 0.65, "formation_energy_eV_per_atom": -1.043, "structure_is_by_analogy": true}, {"formula": "Cr3Se4", "space_group": "C2/m", "share_of_atoms": 0.175, "formation_energy_eV_per_atom": -0.826, "structure_is_from": "the Materials Project"}, {"formula": "CrNb2Se4", "space_group": "C2/m", "share_of_atoms": 0.175, "formation_energy_eV_per_atom": -0.955, "structure_is_from": "the Materials Project"}], "energy_above_that_mixture_meV_per_atom": -33}, "structure": {"cell": {"a": 6.041, "c": 12.855}, "sites": [["Cr", "2c", "1/3", "2/3", 0.25], ["Nb", "2a", 0, 0, 0], ["Nb", "4f", "1/3", "2/3", 0.5011], ["Se", "12i", 0.002, 0.3327, 0.8704]], "relaxed_in": "r²SCAN", "before_relaxation": {"source": "a calculated one from the Materials Project", "space_group": "P6_322", "cell": {"a": 6.057, "c": 12.886}, "sites": [["Cr", "2c", "1/3", "2/3", 0.25], ["Nb", "2a", 0, 0, 0], ["Nb", "4f", "1/3", "2/3", 0.5011], ["Se", "12i", 0.0023, 0.3329, 0.8702]]}}, "notes_on_the_results": {"notes": ["Through its 6 Se, Cr shares faces with 2 Nb, and corners with 12 Nb. Through its 6 Se, Nb1 shares edges with 6 Nb, and corners with 6 Cr. Through its 6 Se, Nb2 shares a face with 1 Cr, edges with 6 Nb, and corners with 3 Cr.", "It has no gap, as the valence and conduction bands overlap, by at least 0.35 eV."]}, "run_times": {"relaxation_and_ground_state": ["The learned potential PET-OMat, first guess at the structure, which DFT may not use (20 atoms): 16 s on 4 vCPUs (AMD EPYC).", "r²SCAN single point, 2 runs (20 atoms, spin-polarised): 19 s (75 k-points, light settings) and 32 s (32 k-points) on 4 vCPUs.", "r²SCAN single point, 13 runs (spin-polarised): from 14 s (20 atoms, 147 k-points, light settings) to 2.2 min (40 atoms, 98 k-points, light settings) on 16 vCPUs, summing to 10 min.", "r²SCAN relaxation, 3 runs (20 atoms, spin-polarised): from 33 s (108 k-points, 6 steps) to 91 s (240 k-points, 4 steps) on 16 vCPUs (AMD EPYC), summing to 3.1 min.", "r²SCAN single point with band energies, 4 runs (20 atoms, 240 k-points, spin-polarised): from 81 s (bands at 33 k-points) to 3.5 min (bands at 27 k-points) on 16 vCPUs, summing to 9.1 min.", "Together these used 6.1 vCPU-hours."]}}